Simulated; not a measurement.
{"step": "Ti(CH3CH(CH3)O)2(NH2)* → Ti(CH3CH(CH3)O)2(NH)* + H*", "face": "TiN(100)", "about": "Part of a network of reactions for the thermal atomic layer deposition of TiN on itself. The slab was cut from the crystal at rev-vdW-DF2's lattice (a = 4.230 Å), and is 6.4 Å thick, with its lowest 50% of atoms held and N and Ti outermost. In rev-vdW-DF2 it had the lowest surface energy of 6 endings with the film's own formula, of 6 low-index faces that aren't polar, each in its smallest cell. In rev-vdW-DF2's tests of this slab with Cl, CO and an adatom, a finer k-mesh than the energies' moved an energy of adsorption by up to 0.03 eV (1.4%), a wider cell (where the site was the same) by 0.010 eV (0.5%), and more held layers by 0.12 eV (6.2%), where the percentages are of those energies' mean size. Its low work function can bring the program's warning of density in the vacuum, but 7.5 Å more vacuum moved the energies of NH₃, NH₂ and Br by under 0.001 eV (0.1% of their binding). Vibrations are taken on a rigid slab, so by the reduced mass the stretch of a bond to one of its N, other than H's, can be a quarter or more too low.", "method": "Plane-wave PAW DFT in our DFT code. rev-vdW-DF2 made the structures and vibrations, from starts that learned potentials proposed, and r²SCAN+rVV10, optB88-vdW and RPBE are single points on those structures. optB88-vdW is close kin to rev-vdW-DF2, so their agreement shows little, and RPBE has no dispersion, so it binds large fragments too weakly. A star marks what is adsorbed. Each fragment is alone in its cell on a clean face, where a film that grows is crowded and rough. Energies are electronic, with no zero-point energy unless they say so. The slab is Ti60N60, with its lowest 60 atoms held, in a cell of 1.34 nm² by 25 Å, with a dipole correction. Its k-mesh is 2×2 shifted for structures and 2×2 shifted for energies, which are extrapolated from a Gaussian smearing of 0.2 eV. Each energy had a search for lower electronic states. rev-vdW-DF2's also tested for a magnet, and the other methods have spin only where it found one. Wavenumbers are with the slab held still, so by the reduced mass the stretch of a bond to one of its atoms is too low, by up to about half where that atom is much the lighter. Reactants and products are each at their lowest found, and apart, from runs that aren't among those timed here. Atoms count as bonded within 1.22 times the sum of their covalent radii plus 0.1 Å, and hollows of different stacking aren't told apart.", "search": "The learned potential PET-MAD began 18 scans and 40 guesses with the bonds half made, and refined the lowest, which it also tried at 24 other places. Another learned potential climbed from 32 copies of the lowest tops. DFT tried 4 of the lowest paths, and a lower one may exist. Moves between sites and conformers are taken to be faster than the step. One calculator jumped between all these structures, which is the likely cause of any warning on its trajectory's energy.", "known_errors": ["Against 15 barriers of small molecules on Ru, Rh, Ir and NiAl, derived from measurements (three are those of functionals that match molecular beams, one of them RPBE), the mean absolute error was 0.41 eV (46% of the mean size) in rev-vdW-DF2, 0.50 (55%) in r²SCAN+rVV10, 0.35 (39%) in optB88-vdW and 0.16 (18%) in RPBE. On average rev-vdW-DF2 put the 7 from the gas 0.56 eV (77%) too low, the 5 splittings on the surface 0.29 eV (31%) too low and the 3 recombinations 0.28 eV (22%) too high. In rev-vdW-DF2, 29 differences between them of over 0.2 eV (0.87 on average) were 58% off, and 86% had the right sign. So rev-vdW-DF2 missed our pass mark (0.2 eV and 25%, with differences under 50% off and 85% right in sign). RPBE met it. Trends between faces are barely tested. No measured case had a halogen, a precursor or a large ligand, or was on Mo or a silicide.", "In all 26 whole reactions that were checked against tabulated enthalpies (of metal halides, carbonyls and RuO₄), all four methods put the way from the gaseous precursor to the film too far uphill, by a mean 1.6 to 1.9 eV a molecule (47% to 57% of the mean size). Their spread doesn't show this error, and how it's shared among the steps is unknown.", "A random 162 steps were searched again on PET-MAD alone, about three times as hard and from another seed. In rev-vdW-DF2 its top was over 0.1 eV lower (about 14% of a typical barrier) in 24, and that much higher in 11. Only 10 of the lower ones were converged saddles that lead to the products, and those were at most 0.5 eV lower.", "As a test of the program alone, VASP made r²SCAN+rVV10 single points on the same structures for 1099 steps of smaller fragments without spin. Its barriers differed from our DFT code's by a mean 0.004 eV (0.6% of their mean size), and by at most 0.03."], "outcome": "The top is a saddle that was converged on DFT's forces, with a negative curvature along its mode. DFT relaxations from its two sides gave the structures before and after it. Those could stop at 0.05 eV/Å, so either may be a shelf and no true minimum.", "top_above_the_reactants_eV": {"rev-vdW-DF2": 0.9, "r²SCAN+rVV10": 0.99, "optB88-vdW": 0.96, "RPBE": 0.94, "range": "0.09 eV, 9% of their mean size (0.09 eV without RPBE)"}, "reaction_energy_eV": {"rev-vdW-DF2": 0.5, "r²SCAN+rVV10": 0.39, "optB88-vdW": 0.41, "RPBE": 0.44, "range": "0.11 eV, 25% of their mean size (0.11 eV without RPBE)", "signs": "agree"}, "rates": {"about": "By transition-state theory, at kT/h over the highest in free energy of the top and the two sides, with no tunnelling, diffusion or count of equivalent paths. Where two fragments meet, a constant is per site, and is to be multiplied by both coverages. The adsorbate's atoms vibrate harmonically on a rigid slab, with imaginary modes and those under 50 cm⁻¹ raised to that, which understates the entropy of what is loosely bound.", "°C": [200, 300, 400], "forward": {"rev-vdW-DF2_zero_point_change_to_the_top_eV": -0.17, "rev-vdW-DF2_prefactor_over_the_top_at_300_°C_per_s": "9.6e+12", "log10_rate_constant_per_s": {"rev-vdW-DF2": [5.2, 6.6, 7.6], "r²SCAN+rVV10": [4.1, 5.7, 6.8], "optB88-vdW": [4.5, 6.0, 7.1], "RPBE": [4.7, 6.2, 7.2], "range": [1.1, 0.9, 0.8], "range_without_RPBE": [1.1, 0.9, 0.8]}}, "backward": {"rev-vdW-DF2_zero_point_change_to_the_top_eV": 0.01, "rev-vdW-DF2_prefactor_over_the_top_at_300_°C_per_s": "4.7e+12", "log10_rate_constant_per_s": {"rev-vdW-DF2": [8.3, 9.0, 9.6], "r²SCAN+rVV10": [6.1, 7.3, 8.1], "optB88-vdW": [6.7, 7.7, 8.4], "RPBE": [7.2, 8.2, 8.8], "range": [2.2, 1.7, 1.5], "range_without_RPBE": [2.2, 1.7, 1.5]}}}, "in_rev-vdW-DF2": {"apart": {"Ti(CH3CH(CH3)O)2(NH2)*": "Ti to 1 N and 4 Ti; O to 1 Ti (×2); N to 1 Ti", "Ti(CH3CH(CH3)O)2(NH)*": "Ti to 1 N and 4 Ti; O to 1 Ti (×2); N to 1 Ti", "H*": "H to 1 Ti"}, "along_the_path": {"before": {"eV_against_the_top_on_the_structures_mesh": -0.9, "parting_N24–H25_Å": 1.02, "bonded": "Ti to 1 N and 4 Ti; O to 1 Ti (×2); N to 1 Ti"}, "top": {"eV_against_the_top_on_the_structures_mesh": 0.0, "parting_N24–H25_Å": 1.42, "bonded": "Ti to 1 N and 4 Ti; O to 1 Ti (×2); N to 1 Ti; H to 1 N and 1 Ti"}, "after": {"eV_against_the_top_on_the_structures_mesh": -0.14, "parting_N24–H25_Å": 1.92, "bonded": "Ti to 1 N and 4 Ti; O to 1 Ti (×2); N to 1 Ti; H to 1 N"}}, "at_the_top": {"bonds_to_the_slab_Å": {"Ti1–N(s)": [1.93], "Ti1–Ti(s)": [2.76, 2.95, 2.96, 3.25], "O12–Ti(s)": [2.23], "O23–Ti(s)": [2.12], "N24–Ti(s)": [2.3], "H25–N(s)": [1.23], "H25–Ti(s)": [2.11]}, "own_bonds_Å": {"C2–C6": 1.52, "C6–C8": 1.52, "Ti1–O12": 1.94, "C6–O12": 1.42, "C13–C17": 1.52, "C17–C19": 1.52, "Ti1–O23": 1.91, "C17–O23": 1.42, "Ti1–N24": 1.9}, "bader_charge_e": -0.13, "bader_charges_e": {"Ti1": 1.84, "C2": 0.02, "C6": 0.54, "C8": 0.01, "O12": -1.19, "C13": 0.03, "C17": 0.54, "C19": 0.01, "O23": -1.17, "N24": -1.39}, "work_function_eV": {"clean": 3.18, "with_it": 2.67}, "d_band_centre_of_the_bonded_atoms_when_clean_eV": 0.79, "largest_move_of_a_slab_atom_Å": 0.18, "wavenumbers_cm-1": "1190i 16 44 45 56 66 72 115 129 142 155 167 197 213 222 230 265 270 324 342 348 398 410 430 482 506 514 520 538 621 701 829 830 889 894 909 912 951 959 1092 1099 1108 1115 1119 1144 1147 1291 1297 1303 1309 1336 1338 1353 1356 1366 1418 1423 1425 1428 1437 1439 1447 1450 2811 2832 2922 2922 2926 2932 2988 2991 2993 3001 3007 3008 3012 3016 3379", "structure_Å": "Ti1 0.00 0.00 1.92; C2 3.09 -2.12 3.62; H3 3.43 -2.94 4.28; H4 3.06 -1.19 4.21; H5 3.82 -2.00 2.81; C6 1.72 -2.43 3.05; H7 1.77 -3.37 2.45; C8 0.65 -2.61 4.12; H9 0.90 -3.45 4.78; H10 -0.33 -2.82 3.65; H11 0.56 -1.70 4.73; O12 1.34 -1.38 2.16; C13 2.65 2.73 3.40; H14 2.84 3.52 4.14; H15 2.98 1.77 3.83; H16 3.25 2.94 2.51; C17 1.17 2.67 3.04; H18 0.88 3.64 2.58; C19 0.28 2.43 4.26; H20 0.55 1.47 4.74; H21 0.41 3.22 5.01; H22 -0.78 2.39 3.96; O23 0.96 1.65 2.08; N24 -1.89 0.14 2.08; H25 -2.64 -0.61 1.14; H26 -2.50 0.46 2.84; Ti(s) -1.22 -2.17 -0.17; Ti(s) 1.75 -1.35 -0.03; Ti(s) -1.98 1.00 -0.04; Ti(s) 1.02 1.66 -0.04; N(s) -0.13 -0.23 0.01; N(s) -3.06 -0.99 0.05"}}, "notes": ["Whatever has over nine atoms other than H is in a wider cell than the rest. Each energy is taken against its own cell's clean slab."], "run_times": ["a search for a fragment's poses with the learned potential PET-MAD (146 atoms): 1,172 s on 16 vCPUs (AMD EPYC).", "a search for a step's saddles with the learned potential PET-MAD (146 atoms): 1,731 s on 16 vCPUs (Intel Xeon).", "rev-vdW-DF2 search for a saddle and its ends in our DFT code, with the learned potential PET-MAD choosing the steps, 2 runs (146 atoms): 662 to 3,482 s each on 16 vCPUs (AMD EPYC, Intel Xeon).", "rev-vdW-DF2 relaxation of a slab in our DFT code (120 atoms): 53 s on 16 vCPUs (AMD EPYC).", "rev-vdW-DF2 single point on a slab in our DFT code, with a search for lower electronic states, 3 runs (120 to 146 atoms): 85 to 949 s each on 16 vCPUs (AMD EPYC, Intel Xeon).", "r²SCAN+rVV10 single point on a slab in our DFT code, with a search for lower electronic states, 2 runs (120 to 146 atoms): 177 to 297 s each on 16 vCPUs (AMD EPYC, Intel Xeon).", "optB88-vdW single point on a slab in our DFT code, with a search for lower electronic states, 2 runs (120 to 146 atoms): 63 to 146 s each on 16 vCPUs (AMD EPYC, Intel Xeon).", "RPBE single point on a slab in our DFT code, with a search for lower electronic states, 2 runs (120 to 146 atoms): 45 to 74 s each on 16 vCPUs (Intel Xeon).", "searches for saddles and their ends with a learned potential, and not DFT (146 atoms): 20 s on one shared H100.", "rev-vdW-DF2 force constants of an adsorbate by finite differences in our DFT code, 5 runs (146 atoms): 748 to 1,016 s each on 16 vCPUs (AMD EPYC)."]}